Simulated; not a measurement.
{"formula": "Na2HgZnBr6", "space_group": "R32", "property": "relaxed structure and formation energy", "method": {"name": "r²SCAN+rVV10", "program": "dft"}, "notes": ["A learned potential took the relaxation's first steps, and DFT finished it. No distortion of lower symmetry was looked for, except any that an order of spins or orbitals brings, so the crystal may be unstable against one.", "The values with spin–orbit coupling rest on a further run, with no atom moved. All the others leave it out.", "The hull is built from a list of measured and predicted phases of these elements, in the same method. Most of those were relaxed by a learned potential and then loosely by DFT, which in a few left the potential's cell as it was.", "A label such as Br1 counts that element's sites, in the structure's order.", "The formation energy is relative to bcc Na, solid Hg, hcp Zn and solid Br₂.", "Our list of phases has no other structure of this formula, so none was compared.", "The gap of a halide in r²SCAN+rVV10 is typically 25 to 35% too narrow, by our tests."], "values": {"formation_energy_eV_per_atom": -1.134, "energy_above_hull_meV_per_atom": 53, "cohesive_energy_eV_per_atom": 2.49, "band_gap_eV": 2.88, "gap_is_direct": true, "least_direct_gap_eV": 2.88, "density_g_per_cm3": 4.42, "volume_Å3_per_atom": 29.7, "magnetic_order": "none", "formation_energy_with_spin_orbit_eV_per_atom": -1.132, "band_gap_with_spin_orbit_eV": 2.79, "least_direct_gap_with_spin_orbit_eV": 2.79, "dimensions_of_bonding": 3, "is_polar": false, "nearest_neighbours_Å": {"Zn–Br": 2.34, "Hg–Br": 2.55, "Na–Br": 2.89}, "neighbours": {"Na": "6 Br (3 at 2.89 and 3 at 2.90 Å) [NaBr₆ octahedron]", "Hg": "3 Br at 2.55 Å [HgBr₃ trigonal plane]", "Zn": "3 Br at 2.34 Å [ZnBr₃ trigonal plane]", "Br1": "1 Hg at 2.55 Å and 2 Na at 2.89 Å", "Br2": "1 Zn at 2.34 Å and 2 Na at 2.90 Å"}, "lowest_mixture_of_other_formulas": [{"formula": "Na2ZnBr4", "space_group": "Pnma", "share_of_atoms": 0.7, "formation_energy_eV_per_atom": -1.464, "structure_is_from": "the Materials Project"}, {"formula": "HgBr2", "space_group": "Cmc2_1", "share_of_atoms": 0.3, "formation_energy_eV_per_atom": -0.542, "structure_is_from": "the Materials Project"}], "energy_above_that_mixture_meV_per_atom": 53}, "structure": {"cell": {"a": 7.173, "c": 19.994}, "sites": [["Na", "6c", 0, 0, 0.247], ["Hg", "3a", 0, 0, 0], ["Zn", "3b", 0, 0, 0.5], ["Br", "9d", 0.3561, 0, 0], ["Br", "9e", 0.6743, 0, 0.5]], "relaxed_in": "r²SCAN+rVV10", "before_relaxation": {"source": "a calculated one from the Alexandria database", "space_group": "R32", "cell": {"a": 7.301, "c": 21.668}, "sites": [["Na", "6c", 0, 0, 0.2475], ["Hg", "3a", 0, 0, 0], ["Zn", "3b", 0, 0, 0.5], ["Br", "9d", 0.3542, 0, 0], ["Br", "9e", 0.6766, 0, 0.5]]}}, "notes_on_the_results": {"notes": ["Through its 6 Br, Na shares corners with 6 Na (Na–Br–Na 129 to 138°), 3 Hg and 3 Zn. Through its 3 Br, Hg shares corners with 6 Na. Through its 3 Br, Zn shares corners with 6 Na.", "No moments survive from a start with parallel spins.", "The band gap is direct, at Γ. The valence bands are as high at a point near k = (0, 0, 0.33), to within 0.01 eV. Here k is in the reciprocal axes of the conventional cell."], "on_the_method": {"known_error": "On compounds with a large volume per atom in our tests, it missed measured formation enthalpies by 0.06 eV per atom and volumes by 1.7% on average. Its competing phases and elements may have used any of our builds. Put on one zero, their energies agreed within 0.13 meV per atom in nine of ten, but about one magnetic run in fifty ended in another state."}}, "run_times": {"relaxation_and_ground_state": ["The learned potential PET-MAD, first guess at the structure, which DFT may not use (10 atoms): 11 s on 4 vCPUs (Intel Xeon).", "r²SCAN+rVV10 single point, 3 runs (10 atoms): from 7 s (25 k-points) to 22 s (50 k-points, spin-polarised) on 4 vCPUs (Intel Xeon), summing to 49 s.", "r²SCAN+rVV10 relaxation (10 atoms, 50 k-points, 6 steps): 24 s on 4 vCPUs (Intel Xeon).", "r²SCAN+rVV10 single point with band energies, 2 runs (10 atoms, 50 k-points): 15 s (bands at 10 k-points) and 22 s (bands at 33 k-points) on 4 vCPUs (Intel Xeon).", "r²SCAN+rVV10+SOC single point with band energies (10 atoms, 25 k-points, bands at 9 k-points): 8 s on 16 vCPUs (Intel Xeon).", "Together these used 10 vCPU-minutes."]}}